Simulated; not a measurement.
{"formula": "Y2GaSi", "space_group": "P2_1/m", "property": "magnetic moments under pressure", "method": {"name": "r²SCAN, from cells of slightly less and more volume with the shape and atoms relaxed, at 0 K", "program": "dft", "known_error": "In our tests of r²SCAN on three strongly magnetic metals, the net moment's fall with pressure was within 12% of the measured one in two of them, but three times too small in YFe₂, and in 29 crystals whose d ln m/d ln V was 1 or more, another meta-GGA found no magnetic order in half, and typically differed by a factor of two in the rest."}, "caution": "The crystal's structure or ground state is in some doubt; see the notes after the results.", "structure": {"cell": {"a": 5.782, "b": 3.947, "c": 8.392, "beta": 107.84}, "sites": [["Y", "2e", 0.2077, 0.25, 0.4277], ["Y", "2e", 0.7143, 0.25, 0.9308], ["Ga", "2e", 0.6382, 0.25, 0.2869], ["Si", "2e", 0.14, 0.25, 0.7875]], "relaxed_in": "r²SCAN", "starting_structure": "a calculated one from the Open Quantum Materials Database"}, "values": {"log_moment_slope_with_log_volume": -0.45, "hydrostatic_bulk_modulus_GPa": 82.1}, "ground_state": {"method": "r²SCAN", "program": "dft", "energy_above_hull_meV_per_atom": 0, "magnetic_order": "antiferromagnetic", "kind_of_order_is_decided_in_this_method": false}, "notes_on_the_results": {"notes": ["With 2% less and more volume (steps of 0.02 in ln V), and the shape and atoms relaxed, in the same magnetic order, the pressure changes by +1.71 and −1.57 GPa, which is a bulk modulus of 82.1 GPa. Each 1% of volume changes a by 0.33%, b by 0.32% and c by 0.34%, and the angles too.", "The integral of the spin density's size, which is 0.15 μB per atom, changes by +0.92% when squeezed and by −0.87% when stretched, so d ln m/d ln V is −0.45.", "The remaining notes are on the crystal's structure and ground state.", "The magnetic order is undecided, since the lowest states are too close to rank with confidence. Only some starts reach its moments, and DFT often gives such a metal moments that the real one lacks, so this one's may not be real."]}, "run_times": {"this_property": ["r²SCAN relaxation in a fixed cell, 7 runs (16 atoms, 264 k-points, spin-polarised): from 30 s (1 step) to 64 s (3 steps) on 16 vCPUs (AMD EPYC), summing to 5.8 min."]}}